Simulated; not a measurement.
{"formula": "Ba2Mg(BO3)2", "space_group": "R-3m", "property": "point defect", "of": {"defect": "Mg on Ba's site"}, "method": {"name": "HSE06 supercell at one k-point, with the atoms held where r²SCAN left them after a search in PBEsol, and corrected for its size", "program": "VASP 6.6.1, with our DFT code for the band gap and the permittivities, and pydefect 0.10.1 for the correction", "known_error": "This sort of defect wasn't checked systematically, but donors' levels deeper than 0.1 eV were 0.3 eV from measured ones on average, and anion vacancies' 0.5 eV; it binds localised holes less deeply than our study in r²SCAN, by up to 2 eV in the widest gaps."}, "notes": ["Charges from +2 to −2 were calculated, in a supercell of 66 atoms whose images lie 9.9 Å apart. There, at one mean-value k-point, away from Γ, VASP relaxed 16 defect structures with PBEsol, and then, with r²SCAN, the best at each charge that the defect held. A relaxation stops, often at its first step in the second functional, once it is predicted to gain under 4 meV more in the first or 8 meV in the second, and that gain is counted. One that runs out of steps may have up to 50 meV left. The size correction (after Kumagai and Oba) uses a static permittivity of 10.7 to 12.5 by axis.", "An electron that might trap itself beside it wasn't sought.", "The remaining notes are on the crystal's structure and ground state.", "The gap in r²SCAN is typically 20 to 30% too narrow, by our tests."], "caution": "Some of these results are doubtful; see the notes after them.", "values": {"stable_charges": null, "transition_levels": null}, "structure": {"cell": {"a": 5.352, "c": 16.563}, "sites": [["Ba", "6c", 0, 0, 0.2238], ["Mg", "3a", 0, 0, 0], ["B", "6c", 0, 0, 0.4101], ["O", "18h", 0.1495, 0.8505, 0.5908]], "relaxed_in": "r²SCAN", "starting_structure": "a measured one from the Crystallography Open Database"}, "ground_state": {"method": "r²SCAN", "program": "our DFT code", "energy_above_hull_meV_per_atom": 0, "magnetic_order": "none"}, "notes_on_the_results": {"notes": ["VASP then ran HSE06 on four of the defect's structures and on the perfect cell, with the atoms held. Those are the states that were stable in r²SCAN or might become so, and the hybrid hasn't tested any other charge. The valence-band top is the perfect cell's highest level, moved by r²SCAN's step from its k-point to the true top, and the gap of 6.6 eV is HSE06's by our DFT code.", "Its levels in HSE06 aren't settled, since the study in r²SCAN, with self-interaction taken out, traps a hole on it, and the hybrid binds it less than that study does, and by under 0.6 eV if at all, on a structure from that study.", "Counting from the valence-band top, the study from r²SCAN's energies, in the same gap, has (+1/0) at 0.88 eV; (0/−1) at 4.72 eV; (−1/−2) at 5.55 eV. That study's energy at a charge of +1 isn't plain r²SCAN's, whose self-interaction tends to spread a carrier. The trapped hole's energy is taken from its orbital, as calculated in the same structure without that carrier.", "These further numbers aren't settled. By HSE06's own states, at +1, 0, −1 and −2, (+1/0) lies 0.21 eV above the valence-band top, (0/−1) lies 1.89 eV below the conduction-band bottom and (−1/−2) lies 1.21 eV below the conduction-band bottom."]}, "run_times": {"this_property": ["Our DFT code, r²SCAN single point (11 atoms, 108 k-points): 3 s on 4 vCPUs (AMD EPYC 9R45).", "Our DFT code, HSE06 single point with band energies (11 atoms, 50 k-points, bands at 1 k-point): 16 s on 16 vCPUs (AMD EPYC).", "Our DFT code, r²SCAN single point with band energies (11 atoms, 196 k-points, bands at 4 k-points): 7 s on 4 vCPUs (AMD EPYC).", "Our DFT code, r²SCAN DFPT Γ-point phonons, permittivity and Born charges with their ground state (11 atoms, 108 k-points, further k-points of its own for the field's response): 48 s on 4 vCPUs (Intel Xeon 6975P-C).", "pydefect, finite-size charge corrections, 27 runs: 2 to 5 s each on 4 vCPUs, summing to 75 s.", "Its runs, timed or not, include those on the perfect crystal, and the semilocal search for the defect's structures."]}}